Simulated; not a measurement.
{"material": "amorphous Sn₇₄Si₁₀Al₉W₇ oxide", "nominal_atomic_percent": {"Al": 2.98, "O": 66.94, "Si": 3.31, "Sn": 24.46, "W": 2.31}, "how_its_cells_were_made": "The learned potential PET-MAD-S 1.6 cooled 6 melts of about 99 atoms (starting temperature 3200 to 3700 K) at 70 to 82 K/ps, with its pressure corrected to DFT's, to 45% of their starting temperature, and then to 300 K in a few ps. VASP, in r²SCAN+rVV10 without spin, then relaxed each glass's atoms and volume at 0 K. Springs kept the hot anions from pairing. So fast a quench leaves more disorder than a real glass has, and the composition may really crystallise or unmix.", "cell": "Number 5 of 6. One cell's values scatter about the glass's.", "atoms_in_the_cell": {"Al": 2, "O": 66, "Si": 3, "Sn": 24, "W": 3}, "structure": {"method": "A learned potential's quench, last relaxed in r²SCAN+rVV10 by our DFT code.", "cubic_cell_side_angstrom": 10.859, "positions_angstrom": {"Al": [[6.11, 1.57, 1.34], [10.14, 10.14, 6.41]], "O": [[5.11, 2.84, 7.91], [10.31, 9.36, 3.78], [7.98, 7.42, 3.87], [3.98, 3.96, 3.3], [8.24, 4.16, 5.86], [8.26, 6.85, 6.29], [2.63, 4.15, 7.97], [7.49, 2.74, 1.51], [4.73, 0.29, 0.81], [6.05, 2.4, 10.46], [0.87, 1.43, 10.26], [5.47, 1.48, 3.04], [9.77, 6.75, 1.17], [7.26, 5.28, 0.4], [1.55, 4.53, 2.05], [9.9, 4.98, 9.64], [2.01, 9.34, 10.68], [7.85, 7.45, 9.11], [1.3, 4.21, 10.29], [10.15, 10.58, 8.12], [7.39, 10.09, 4.53], [8.88, 2.13, 9.65], [10.77, 2.91, 7.51], [9.89, 3.66, 0.82], [2.59, 7.2, 9.01], [0.19, 2.27, 3.17], [1.75, 6.77, 0.57], [5.03, 0.47, 5.92], [6.41, 5.25, 3.54], [4.55, 9.71, 3.34], [5.79, 8.16, 5.56], [4.33, 4.94, 0.87], [5.18, 5.23, 6.37], [8.51, 9.37, 6.69], [10.44, 0.69, 5.41], [4.92, 8.95, 8.54], [2.84, 2.2, 1.82], [10.46, 7.8, 8.5], [10.73, 3.9, 5.07], [10.45, 5.7, 6.89], [3.22, 8.78, 6.35], [4.05, 6.49, 4.21], [1.87, 9.79, 8.13], [7.62, 4.48, 8.5], [9.91, 9.75, 10.5], [8.93, 4.9, 3.14], [2.78, 1.11, 7.3], [8.41, 1.98, 4.11], [0.34, 8.76, 5.97], [10.76, 6.73, 4.24], [2.2, 6.33, 6.56], [2.79, 1.42, 4.3], [7.59, 1.77, 6.56], [5.24, 5.81, 9.07], [9.7, 0.57, 1.85], [3.47, 2.53, 9.97], [1.94, 8.29, 3.85], [1.78, 10.58, 2.36], [5.51, 3.06, 5.26], [8.57, 8.79, 1.87], [4.92, 0.52, 9.02], [2.55, 3.75, 5.36], [4.19, 8.01, 0.12], [7.11, 0.14, 1.54], [6.38, 7.42, 1.45], [7.39, 9.92, 10.16]], "Si": [[0.45, 8.22, 4.36], [4.85, 2.11, 9.36], [2.56, 7.84, 10.58]], "Sn": [[8.83, 9.12, 8.82], [5.29, 9.78, 10.3], [2.88, 3.72, 0.54], [3.74, 5.77, 7.86], [8.02, 6.44, 1.99], [9.01, 6.11, 8.26], [0.22, 0.27, 3.35], [3.61, 0.44, 2.59], [1.13, 4.42, 6.69], [3.75, 2.13, 5.98], [1.4, 7.94, 7.5], [6.59, 1.12, 4.74], [0.78, 10.49, 9.64], [6.63, 3.69, 6.97], [2.0, 3.18, 3.45], [10.69, 2.96, 9.58], [3.77, 8.41, 4.51], [9.39, 5.59, 5.04], [3.88, 10.31, 7.49], [0.23, 5.44, 0.67], [7.84, 3.58, 10.46], [5.47, 6.3, 0.11], [9.19, 2.94, 2.52], [9.46, 2.44, 5.91]], "W": [[8.59, 10.22, 0.98], [7.49, 8.42, 5.27], [4.94, 4.94, 4.39]]}}, "density": {"method": "The volume that VASP's r²SCAN+rVV10 gave after the learned potential's quench.", "known_error": "It was 4% from the measured density (root mean square) in 45 oxide glasses and dense films.", "g_per_cm3": 5.96}, "thermal_conductivity": {"method": "Calculated by the harmonic theory of Allen and Feldman, in r²SCAN+rVV10 without spin, by our plane-wave PAW DFT code. That relaxed the cell's atoms again at its volume, to 0.003 eV/Å, and found its force constants by perturbation theory, at 500 eV and Γ. They were interpolated to 4×4×4 wavevectors, with the long-ranged forces of the Born charges. A mode's diffusivity sums its couplings to the others by the heat flux, and we gave that sum's delta function a Gaussian's standard deviation of 1.2 meV, which is four spacings of the lower half of the modes. The modes have Bose–Einstein statistics, and the structure is frozen at every temperature. Anharmonicity, the long free paths of sound waves, any electrons' heat and a film's interfaces are left out.", "known_error": "It usually reads low, and it failed its check on films. For about 55 bulk oxide glasses at room temperature, it gave a median 0.8 of the measured value, and 0.65 to 1.1 for eight in ten. About a quarter of those were measured as diffusivities, which we multiplied by our own heat capacities. For 19 oxide and nitride films the median was 0.8 too, but that range was 0.5 to 1.6, and it predicted the changes between one laboratory's films no better than assuming none. In–Zn and In–Ga–Zn oxides read 0.45 to 0.75, and no oxide of Hf or Zr could be checked. Other temperatures are nearly unchecked, and the cold values can be much lower still, as Si₃N₄'s was at 100 K.", "at_300_k_w_per_m_k": 0.651, "along_x_y_and_z_at_300_k_w_per_m_k": [0.658, 0.657, 0.637], "by_temperature_w_per_m_k": {"100 K": 0.373, "150 K": 0.487, "200 K": 0.562, "250 K": 0.614, "300 K": 0.651, "400 K": 0.696, "500 K": 0.722, "600 K": 0.737}}, "dielectric_response": {"method": "Perturbation theory in r²SCAN+rVV10 by our DFT code, on a shifted 2×2×2 mesh, with the ions' part from the harmonic modes at Γ. One soft mode can dominate that part in a cell.", "known_error": "These weren't themselves checked against measurements. In 356 oxide cells both constants were a median 2% above those of a method in VASP, whose static constant erred by about 25% against measured oxides. That one was 1.6 to 1.8 times too high for five of nine films with much La or Zr, and only 0.4 to 0.6 of the four highest measured constants, those of Nb₂O₅, SrTa₂O₆, LaLuO₃ and a bismuth borate.", "electronic_dielectric_constant": 3.91, "static_dielectric_constant": 12.4, "mean_born_charges_e": {"Al": 3.0, "O": -1.97, "Si": 3.41, "Sn": 4.12, "W": 5.06}}, "run_times": ["r²SCAN+rVV10 relaxation, perturbation theory with a field and Allen–Feldman sums in our DFT code (98 atoms): 597 s on 16 vCPUs (AMD EPYC)."]}